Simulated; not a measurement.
{"formula": "Nd2Co(SO4)2(TeO3)2", "space_group": "P-1", "property": "orbital make-up of the electronic states", "method": {"name": "r²SCAN+U (U = 2.3 eV on Co), with Löwdin's projections of the states", "program": "our DFT code", "known_error": "In our tests on eleven compounds of Cr to Ni, VASP's U, which acts on other orbitals than our DFT code's, gave the d states 1 to 9 points more of the valence edge, in one made the lowest empty state another band's, and moved the d states' centre up by up to 0.4 eV and the anion's p down by up to 0.6 in the five where those were compared, while another choice of orbitals often changes a share by 10 to 60% of itself."}, "notes": ["Our DFT code projects the states on free atoms' orbitals, made orthogonal by Löwdin's method, and our own script averages over energy, so counts and shares are approximate.", "A shell's centre is the mean energy of the middle 80% of its filled states, over all its element's atoms, and its marks are the means around their 10% and 90% points. Its count includes its share of the bonds, so a formally empty shell has one too.", "What a shell has below the lowest energy that is counted, as in the 2s bands of N, O and F, is left out, so its count can be short.", "Energies are from the valence-band top, and states are counted down to −12 eV, or −17 for Te 5s. A shell may have gaps between its marks, so its centre is a mean and needn't be a level. Weight in a distant band can pull a mark far out, and the centre too.", "The U lowers the filled states of the shell that it acts on and raises the empty ones, so these figures depend on its size.", "The shares of the highest filled and the lowest empty state are means over any states that are degenerate with them. Those within 0.3 eV can differ, since a flatter band nearby can outweigh that state.", "The rest of the states lies in shells that aren't named, such as most elements' outer s, or in no orbital, as between the atoms. Most metals' empty p shells aren't projected on, so their neighbours' counts and shares take in part of that weight.", "The d shell of Nd is wide enough to take in part of the neighbours' states, so its weight in the filled states can be too high.", "These states are calculated without spin–orbit coupling, which would split Te 5p.", "The remaining notes are on the crystal's structure and ground state.", "Nd is calculated as trivalent, with its 4f electrons held in the core, so their moment and levels are left out. Its PAW file is pslibrary's, regenerated with an added f projector that was set by agreement with VASP.", "VASP's runs for spin–orbit coupling didn't start from the ground state's filling of the orbitals, and with a U they may have ended in others.", "In our tests on oxides, the gap in r²SCAN with a U missed measured ones by 0.5 eV on average, and was about as often too wide as too narrow.", "The ground state's values with spin–orbit coupling are our DFT code's without it, plus the changes that VASP finds in r²SCAN+U, since our DFT code can't add it with our PAW files that hold 4f electrons in the core.", "r²SCAN+U can choose the wrong magnetic order, or give one to a crystal that really has none."], "caution": "The crystal's structure or ground state is in some doubt; see the notes after the results.", "structure": {"cell": {"a": 5.381, "b": 7.978, "c": 8.253, "alpha": 64.88, "beta": 72.52, "gamma": 86.88}, "sites": [["Nd", "2i", 0.092, 0.2499, 0.518], ["Co", "1a", 0, 0, 0], ["Te", "2i", 0.4777, 0.7347, 0.1542], ["S", "2i", 0.2162, 0.7519, 0.7537], ["O", "2i", 0.0662, 0.5959, 0.7656], ["O", "2i", 0.1183, 0.7806, 0.9257], ["O", "2i", 0.179, 0.919, 0.5883], ["O", "2i", 0.2519, 0.9241, 0.1616], ["O", "2i", 0.2554, 0.5694, 0.3897], ["O", "2i", 0.2824, 0.1891, 0.7606], ["O", "2i", 0.4958, 0.7206, 0.7201]], "relaxed_in": "r²SCAN+U (U = 2.3 eV on Co)", "starting_structure": "a calculated one from the Materials Project"}, "values": {"filled_shells": {"Nd 5d": {"electrons_per_atom": 1.1, "centre_eV": -4.01, "lower_mark_eV": -7.8, "upper_mark_eV": -1.7}, "Co 3d": {"electrons_per_atom": 7.2, "centre_eV": -2.26, "lower_mark_eV": -5.1, "upper_mark_eV": -0.1}, "Te 5s": {"electrons_per_atom": 1.3, "centre_eV": -8.35, "lower_mark_eV": -10.0, "upper_mark_eV": -1.5}, "Te 5p": {"electrons_per_atom": 1.9, "centre_eV": -4.41, "lower_mark_eV": -5.8, "upper_mark_eV": -1.5}, "S 3p": {"electrons_per_atom": 1.2, "centre_eV": -7.09, "lower_mark_eV": -7.7, "upper_mark_eV": -4.9}, "O 2p": {"electrons_per_atom": 4.9, "centre_eV": -3.35, "lower_mark_eV": -7.2, "upper_mark_eV": -1.3}}, "shares_within_0.3_eV_of_the_valence_band_top_percent": {"Co 3d": 63, "O 2p": 33, "Te 5p": 1, "Nd 5d": 1, "the rest": 2}, "shares_within_0.3_eV_of_the_conduction_band_bottom_percent": {"Co 3d": 89, "Te 5p": 5, "O 2p": 3, "Nd 5d": 1, "the rest": 2}, "shares_of_the_highest_filled_state_percent": {"Co 3d": 66, "O 2p": 29, "Te 5p": 2, "Nd 5d": 1, "Te 5s": 1, "the rest": 1}, "shares_of_the_lowest_empty_state_percent": {"Co 3d": 81, "Te 5p": 11, "O 2p": 2, "Nd 5d": 1, "the rest": 4}, "other_spins_edge_below_the_valence_band_top_eV": 0.09, "other_spins_edge_above_the_conduction_band_bottom_eV": 0.41, "top_and_bottom_have_opposite_spins": false}, "ground_state": {"method": "r²SCAN+U", "program": "our DFT code", "energy_above_hull_meV_per_atom": 0, "magnetic_order_without_4f_moments": "ferromagnetic", "kind_of_order_is_decided_in_this_method": false}, "notes_on_the_results": {"notes": ["The remaining notes are on the crystal's structure and ground state.", "The magnetic order is undecided, since the lowest states are too close to rank with confidence.", "The gap depends on the order: in r²SCAN+U and on the same k-points, another state, with opposed spins and no net moment, has a gap that is 0.10 eV wider.", "The electrons with a U may settle in several states, and this is the lowest that a search found in this cell."]}, "run_times": {"this_property": ["Our DFT code, r²SCAN+U single point with density of states (21 atoms, 80 k-points, 704-point k-mesh for the density of states, spin-polarised): 5.9 min on 16 vCPUs (AMD EPYC)."]}}